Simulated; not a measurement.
{"what": "The passage of one Cl atom through monolayer h-BN with no defect.", "series": ["Non-metal atoms through monolayer h-BN with no defect (the atom changes)", "Cl atoms through openings in monolayer h-BN (the opening changes)", "Cl atoms through sheets with no defect (the sheet changes)"], "method": "Plane-wave PAW DFT in VASP 6.6.1, with Gaussian smearing of 0.01 eV, and a correction of the energy for the cell's dipole. Structures, and every value that names no other method, are from r²SCAN+rVV10 on Γ alone, at its own lattice constant. Structures, paths and vibrations are on quicker settings (450 eV, coarser grids and softer datasets), and the values under energies are single points at 500 eV. At each minimum and top the next lower total moment was tried too. So was the next higher, if the free guest and the empty sheet have that much, if moments were opposed, or if the gap for turning a spin was under 1.2 eV. Where a low-lying state had two or more unpaired electrons on separate atoms, one start with those opposed was tried as well. The values of HSE06+D3(BJ), rev-vdW-DF2, RPBE+D3(0) are single points at those structures, from r²SCAN+rVV10's lowest spin state and any of another total within 0.4 eV, and not their own minima or saddles. D3 is added by the library dftd3, with no three-body term. The periodic cell is neutral, with one guest, and the sheet free-standing, with no substrate or field. Spin is collinear, with no spin–orbit coupling. Energies are static, with no zero-point or thermal terms, except where they say so.", "search": "The learned potential PET-MAD-S 1.6 proposed the structures: it dropped the atom on up to ten spots of each face (or of one, where they're alike) and put it at 16 random places in the sheet, all within 2.3 Å of the cell's middle, and relaxed 4 ways through, of which 2 had their minima relaxed in DFT. The minima and tops given here were then relaxed in r²SCAN+rVV10, with every atom free and the cell fixed, by our own optimiser. A hop's images were roughly relaxed across it, each with a spring to its proposed place, and its saddle was then converged with no spring. A saddle's order was tested only in the guest's own vibrations. The atom was also dropped on any of the usual sites that those lacked in r²SCAN+rVV10 itself, and straight over the potential's best landing if that lay within the sheet and no other drop had reached it. The path is the lowest over all those hops, which may be joined through copies by symmetry. Hops that looked far lower than the highest weren't climbed. No path was tried on which the atom stays behind in place of one of the sheet's, or carries one away, so a lower route may exist.", "lab_check": "This kind missed its only measured barrier: r²SCAN+rVV10 gives 4.2 eV for H through flat graphene, four times the 1.0 eV that one lab infers for it (Sun et al., arXiv:1912.09220), perhaps of another process. H's binding to graphene is within 3% of a value inferred from its lifetime on graphite, and Si's bond in graphene's vacancy within 4% of its imaged length. Six of seven observed sites or moments are right. The exception is H on h-BN, which is seen on B in a thin film, and here rests unbonded. Nothing is checked for the chalcogenides, or for a barrier at a defect.", "known_errors": "The search can miss a lower path or minimum. Two random cases that were searched again, harder and from another seed, gave the same within 1 meV, which is too few to say how often. The cell's size is still untested for atoms. The other functionals are at the main one's lattice constant, so part of their spread is strain. In graphene and h-BN, RPBE gains about 0.8 eV for each Å by which the sheet's bonds lengthen in all, which can be most of a low barrier, and rev-vdW-DF2 a third of that. ", "definitions": "A minimum counts if the guest has pulled none of the sheet's atoms from its place, or else only where no other was found. A landing is the lowest such one that an atom dropped from that side relaxed into, which can lie within the sheet, or any lower one on the paths at over 0.5 Å from the middle on that side, if the way from there has the same top. A barrier is the path's top over that landing, so it leaves out the energy to get away again afterwards. The binding energy is the free atom's and the empty sheet's, less that of the deepest minimum that counts, which needn't lie on the path. A height is over the sheet's middle plane, as that lies about the atom. ", "empty_sheet": {"cell": "B36N36", "lattice_constant_A": 2.498, "faces_are_alike": true, "widest_straight_channel_radius_to_the_nuclei_A": 1.44, "buckling_A": 0.01, "cell_moment_muB": 0, "gap_between_the_cells_levels_at_Γ_eV": {"r²SCAN+rVV10": 5.18, "HSE06+D3(BJ)": 5.65}}, "free_atom_moment_muB": {"r²SCAN+rVV10": 1.0, "HSE06+D3(BJ)": 1.0, "rev-vdW-DF2": 1.0, "RPBE+D3(0)": 1.0}, "outcome": "In r²SCAN+rVV10 the top lies 8.8 eV over the free atom, so a landed atom leaves the sheet more easily than it passes, unless leaving has as high a barrier, which wasn't calculated.", "energies": {"barrier_from_above_eV": {"r²SCAN+rVV10": 9.4, "HSE06+D3(BJ)": 9.69, "rev-vdW-DF2": 8.99, "RPBE+D3(0)": 8.61}, "binding_energy_eV": {"r²SCAN+rVV10": 0.64, "HSE06+D3(BJ)": 0.5, "rev-vdW-DF2": 0.74, "RPBE+D3(0)": 0.62}, "top_over_the_free_atom_eV": {"r²SCAN+rVV10": 8.76, "HSE06+D3(BJ)": 9.19, "rev-vdW-DF2": 8.25, "RPBE+D3(0)": 8.0}, "deepest_minimum_over_half_a_molecule_of_Cl₂_eV": {"r²SCAN+rVV10": 0.65, "HSE06+D3(BJ)": 0.82, "rev-vdW-DF2": 0.67, "RPBE+D3(0)": 0.68}, "top_over_half_a_molecule_of_Cl₂_eV": {"r²SCAN+rVV10": 10.05, "HSE06+D3(BJ)": 10.5, "rev-vdW-DF2": 9.66, "RPBE+D3(0)": 9.29}}, "the_guest's_vibrations_per_cm": {"about": "Harmonic, and negative where imaginary. The sheet is held still, so the top's lowest, which is taken as the one along the path, can be real. Those under about 100, or 200 for H, are within the noise.", "at_the_landing_from_above": [45, 61, 143], "at_the_top": [-83, 225, 488]}, "what_zero_point_energy_would_add_to_the_barrier_eV": 0.03, "rates": {"about": "Passages a second of an atom at the upper landing, by harmonic transition-state theory with no tunnelling: the prefactor times exp(−barrier/kT). The prefactor has only the guest's own vibrations and zero-point energy, with the sheet held still and soft or imaginary modes taken as at least 50 cm⁻¹, so it's rough, by a factor of ten or more. It leaves out getting away on the far side, and the atom's leaving, pairing or etching the sheet by easier ways.", "at_25_C": {"log10_of_the_prefactor_per_s": 11.0, "log10_of_the_rate_per_s": {"r²SCAN+rVV10": -147.9, "HSE06+D3(BJ)": -152.8, "rev-vdW-DF2": -141.0, "RPBE+D3(0)": -134.6}, "spread_in_decades": 18.3}, "at_400_C": {"log10_of_the_prefactor_per_s": 11.1, "log10_of_the_rate_per_s": {"r²SCAN+rVV10": -59.3, "HSE06+D3(BJ)": -61.5, "rev-vdW-DF2": -56.2, "RPBE+D3(0)": -53.4}, "spread_in_decades": 8.1}}, "landing_from_above": {"height_A": 2.57, "nearest_neighbours_A": {"N": [2.55]}, "moment_in_the_guest's_paw_sphere_muB": 0.5, "guest_bader_charge_e": -0.31, "largest_move_of_a_sheet_atom_A": 0.05, "cell_moment_muB": {"r²SCAN+rVV10": 1.0, "HSE06+D3(BJ)": 1.0, "rev-vdW-DF2": 1.0, "RPBE+D3(0)": 1.0}, "gap_between_the_cells_levels_at_Γ_eV": {"r²SCAN+rVV10": 0.88, "HSE06+D3(BJ)": 1.72}}, "top_of_the_path": {"nearest_neighbours_A": {"B": [1.73]}, "moment_in_the_guest's_paw_sphere_muB": 0.11, "guest_bader_charge_e": -0.66, "largest_move_of_a_sheet_atom_A": 2.93, "sheet_bonds_opened": ["B–N from 1.44 to 4.01 Å", "B–N from 1.44 to 4.05 Å"], "cell_moment_muB": {"r²SCAN+rVV10": 1.0, "HSE06+D3(BJ)": 1.0, "rev-vdW-DF2": 1.0, "RPBE+D3(0)": 1.0}, "gap_between_the_cells_levels_at_Γ_eV": {"r²SCAN+rVV10": 1.69, "HSE06+D3(BJ)": 2.65}, "energy_of_deforming_the_sheet_alone_eV": 12.44}, "path": {"about": "From above to below, in r²SCAN+rVV10 on the quicker settings. Energies count from the landing from above, and the images' include the smearing's entropy. Images are only roughly relaxed, on springs, and can lie a few per cent over a saddle. Of two humps in a hop that mirror each other only one was climbed.", "steps": [{"minimum_eV": 0.0, "height_A": 2.57, "nearest_neighbours_A": {"N": [2.55]}}, {"hop": "climbed", "top_eV": 9.34, "images_height_A": [2.57, 2.57, 2.52, 2.48, 2.37, 2.12, 1.93, 2.02, 1.65, 1.09, 0.5, -0.15, -0.97, -1.65, -1.68, -1.94, -2.27, -2.36, -2.33, -2.36, -2.44, -2.55, -2.57], "images_eV": [0.0, 0.05, 0.21, 0.23, 0.23, 1.31, 5.65, 8.0, 8.6, 9.15, 9.34, 9.08, 8.13, 6.86, 4.93, 1.76, 0.38, 0.19, 0.27, 0.31, 0.26, 0.06, 0.0], "images_cell_moment_muB": [1.0, 1.0, 1.0, 1.0, 1.0, 1.0, 1.0, 1.0, 1.0, 1.0, 1.0, 1.0, 1.0, 1.0, 1.0, 1.0, 1.0, 1.0, 1.0, 1.0, 1.0, 1.0, 1.0], "its_dips_relaxed": [{"minimum_eV": 0.0, "height_A": -2.57, "nearest_neighbours_A": {"N": [2.55]}}]}, {"minimum_eV": 0.0, "height_A": -2.57, "nearest_neighbours_A": {"N": [2.55]}}], "higher_paths_tops_eV": [10.83]}, "structures": {"about": "Cartesian positions in Å, from r²SCAN+rVV10, of the guest and then of 24 of the sheet's atoms about its way.", "cell": [[14.99, 0.0, 0.0], [-7.495, 12.982, 0.0], [0.0, 0.0, 14.0]], "empty": ["B 0.00 1.44 0.00", "N 1.25 0.72 0.00", "B -1.25 3.61 0.00", "N 0.00 2.88 0.00", "N -1.25 5.05 0.00", "B 1.25 -0.72 0.00", "N 2.50 -1.44 0.00", "B 2.50 1.44 0.00", "N 3.75 0.72 0.00", "B 1.25 3.61 0.00", "N 2.50 2.88 0.00", "B 0.00 5.77 0.00", "N 1.25 5.05 0.00", "B 3.75 -0.72 0.00", "N -3.75 0.72 0.00", "B -3.75 -0.72 0.00", "N -2.50 -1.44 0.00", "B -2.50 1.44 0.00", "N -1.25 0.72 0.00", "B -3.75 3.61 -0.01", "N -2.50 2.88 0.00", "B 0.00 -2.88 0.00", "B -1.25 -0.72 0.00", "N 0.00 -1.44 0.00"], "landing_from_above": ["Cl 0.00 2.88 2.60", "B 0.00 1.42 0.03", "N 1.25 0.72 0.00", "B -1.27 3.62 0.03", "N 0.00 2.88 0.05", "N -1.25 5.05 0.00", "B 1.25 -0.72 0.00", "N 2.50 -1.44 -0.01", "B 2.50 1.44 0.01", "N 3.75 0.72 0.00", "B 1.27 3.62 0.03", "N 2.50 2.89 0.00", "B 0.00 5.77 0.01", "N 1.25 5.05 0.00", "B 3.75 -0.72 0.00", "N -3.75 0.72 0.00", "B -3.75 -0.72 0.00", "N -2.50 -1.44 0.00", "B -2.50 1.44 0.01", "N -1.25 0.72 0.00", "B -3.75 3.61 0.00", "N -2.50 2.89 0.00", "B 0.00 -2.89 0.00", "B -1.25 -0.72 0.00", "N 0.00 -1.44 0.00"], "top_of_the_path": ["Cl -0.62 2.53 0.93", "B 1.42 1.66 2.13", "N 1.57 0.67 1.18", "B -1.56 3.60 -0.06", "N 1.49 2.91 2.52", "N -1.32 5.01 0.03", "B 1.28 -0.70 0.64", "N 2.48 -1.43 0.27", "B 2.62 1.44 0.40", "N 3.73 0.70 -0.12", "B 1.62 3.61 1.24", "N 2.54 2.87 0.32", "B -0.03 5.67 0.39", "N 1.24 5.00 0.76", "B 3.73 -0.74 0.01", "N -3.84 0.70 -0.61", "B -3.80 -0.73 -0.33", "N -2.54 -1.42 -0.08", "B -2.60 1.43 -0.61", "N -1.42 0.64 -0.52", "B -3.86 3.63 -0.66", "N -2.62 2.90 -0.68", "B -0.04 -2.82 0.25", "B -1.28 -0.67 0.00", "N -0.02 -1.34 0.42"]}, "run_times": ["r²SCAN+rVV10 relaxations of the perfect sheet's unit in VASP, at eight lattice constants (2 atoms): 412 s on 8 vCPUs (AMD EPYC).", "r²SCAN+rVV10 relaxation in VASP, with any trials of other spin states, 10 runs (72 to 73 atoms): 250 to 7,771 s each on 16 vCPUs (AMD EPYC, Intel Xeon).", "a search for resting places and paths, by the learned potential PET-MAD-S 1.6 (73 atoms): 850 s on 8 vCPUs (AMD EPYC).", "r²SCAN+rVV10 relaxation of one image across its path, in VASP, 44 runs (73 atoms): 1,036 to 5,742 s each on 16 vCPUs (AMD EPYC, Intel Xeon).", "r²SCAN+rVV10 search for a saddle in VASP, with the guest's vibrations and any trials of other spin states there, 2 runs (73 atoms): 2,643 to 4,902 s each on 16 vCPUs (AMD EPYC).", "single points in VASP, with any trials of other spin states, by r²SCAN+rVV10, rev-vdW-DF2, RPBE+D3(0), 3 runs (72 to 73 atoms): 446 to 1,000 s each on 16 vCPUs (AMD EPYC).", "single points in VASP, with any trials of other spin states, by r²SCAN+rVV10, HSE06+D3(BJ), 3 runs (72 to 73 atoms): 593 to 751 s each on 32 vCPUs (Intel Xeon).", "single points in VASP, with any trials of other spin states, by r²SCAN+rVV10 (72 atoms): 3,196 s on 16 vCPUs (AMD EPYC).", "the guest's vibrations by finite differences, in r²SCAN+rVV10, in VASP (73 atoms): 1,244 s on 16 vCPUs (Intel Xeon).", "single points in VASP, with any trials of other spin states, by r²SCAN+rVV10, rev-vdW-DF2, RPBE+D3(0), 2 runs (1 to 2 atoms): 132 to 431 s each on 8 vCPUs (AMD EPYC).", "single points in VASP, with any trials of other spin states, by r²SCAN+rVV10, HSE06+D3(BJ), 2 runs (1 to 2 atoms): 121 to 284 s each on 8 vCPUs (AMD EPYC).", "single points in VASP, with any trials of other spin states, by r²SCAN+rVV10 (1 atoms): 139 s on 8 vCPUs (AMD EPYC).", "r²SCAN+rVV10 relaxation in VASP, with any trials of other spin states (2 atoms): 203 s on 8 vCPUs (Intel Xeon)."]}